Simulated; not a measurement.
{"formula": "Ta2Ir2GaSb", "space_group": "I-42d", "property": "orbital make-up of the electronic states", "method": {"name": "r²SCAN, with Löwdin's projections of the states", "program": "our DFT code", "known_error": "In our tests on 61 crystals, our DFT code and VASP agreed within 0.05 eV on a centre and 1 point on a share nine times in ten, but another choice of orbitals often changes a share by 10 to 60% of itself, and typically moves a centre by 0.1 eV, or by 0.3 for an early metal's d and 0.7 for a metal's p."}, "notes": ["Our DFT code projects the states on free atoms' orbitals, made orthogonal by Löwdin's method, and our own script averages over energy, so counts and shares are approximate.", "A shell's centre is the mean energy of the middle 80% of its filled states, over all its element's atoms, and its marks are the means around their 10% and 90% points. Its count includes its share of the bonds, so a formally empty shell has one too.", "Energies are from the valence-band top, and states are counted down to −12 eV, or −17 for Ta 5d, Ga 4s, Ga 4p, Sb 5s and Sb 5p. A shell may have gaps between its marks, so its centre is a mean and needn't be a level. Weight in a distant band can pull a mark far out, and the centre too.", "The shares of the highest filled and the lowest empty state are means over any states that are degenerate with them. Those within 0.3 eV can differ, since a flatter band nearby can outweigh that state.", "The rest of the states lies in shells that aren't named, such as most elements' outer s, or in no orbital, as between the atoms. Most metals' empty p shells aren't projected on, so their neighbours' counts and shares take in part of that weight.", "These states are calculated without spin–orbit coupling, which would split Ir 5d, Sb 5p and Ta 5d.", "The remaining notes are on the crystal's structure and ground state.", "In an intermetallic compound, boride, carbide or silicide of a transition metal, the gap in r²SCAN can be too wide as well as too narrow."], "values": {"filled_shells": {"Ta 5d": {"electrons_per_atom": 3.8, "centre_eV": -2.34, "lower_mark_eV": -5.6, "upper_mark_eV": -0.4}, "Ir 5d": {"electrons_per_atom": 7.9, "centre_eV": -3.26, "lower_mark_eV": -5.1, "upper_mark_eV": -1.6}, "Ga 4s": {"electrons_per_atom": 1.2, "centre_eV": -6.56, "lower_mark_eV": -8.0, "upper_mark_eV": -2.2}, "Ga 4p": {"electrons_per_atom": 2.5, "centre_eV": -2.52, "lower_mark_eV": -5.6, "upper_mark_eV": -0.3}, "Sb 5s": {"electrons_per_atom": 1.5, "centre_eV": -10.46, "lower_mark_eV": -11.4, "upper_mark_eV": -4.5}, "Sb 5p": {"electrons_per_atom": 3.5, "centre_eV": -4.08, "lower_mark_eV": -6.2, "upper_mark_eV": -0.8}}, "shares_within_0.3_eV_of_the_valence_band_top_percent": {"Ta 5d": 44, "Ir 5d": 23, "Ga 4p": 21, "Sb 5p": 5, "the rest": 7}, "shares_within_0.3_eV_of_the_conduction_band_bottom_percent": {"Ta 5d": 90, "Ir 5d": 3, "Sb 5p": 2, "Ga 4p": 1, "the rest": 3}, "shares_of_the_highest_filled_state_percent": {"Ga 4p": 48, "Ir 5d": 19, "Ta 5d": 17, "Sb 5p": 10, "the rest": 6}, "shares_of_the_lowest_empty_state_percent": {"Ta 5d": 96, "Ir 5d": 1, "the rest": 3}}, "structure": {"cell": {"a": 6.103, "c": 12.18}, "sites": [["Ta", "8c", 0, 0, 0.2446], ["Ir", "8d", 0.247, 0.25, 0.125], ["Ga", "4a", 0, 0, 0], ["Sb", "4b", 0, 0, 0.5]], "relaxed_in": "r²SCAN", "starting_structure": "a calculated one from the Open Quantum Materials Database"}, "ground_state": {"method": "r²SCAN", "program": "our DFT code", "energy_above_hull_meV_per_atom": 0, "magnetic_order": "none"}, "run_times": {"this_property": ["Our DFT code, r²SCAN single point with density of states (12 atoms, 6×6×6 k-mesh, 10×10×10 k-mesh for the density of states): 34 s on 16 vCPUs (AMD EPYC)."]}}